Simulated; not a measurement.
{"formula": "Cs2(OH)F", "space_group": "P2_1/m", "property": "electric field gradients and quadrupole couplings", "method": {"name": "r²SCAN", "program": "dft", "known_error": "In our tests on 74 crystals, 83 quadrupole couplings of various elements lay typically 10% from the measured ones, and within 25% four times in five, though small ones can be far off."}, "notes": ["The gradients are for atoms at rest. Vzz is the tensor's principal value of largest size. A coupling is the size of eQVzz/h, for the isotope's tabulated quadrupole moment Q (Stone, IAEA, INDC(NDS)-0833, 2021). A site's number counts its element's sites in the structure's order.", "Our tests had no ²H. Where water or a CH₃, NH₃ or NH₄ group turns, a measured coupling is an average, and can be far smaller.", "The remaining notes are on the crystal's structure and ground state.", "The gap in r²SCAN is typically 20 to 30% too narrow, by our tests."], "values": {"sites": {"Cs1": {"Vzz_1e21_V_per_m2": 6.1, "asymmetry": 0.08, "isotope": "133Cs", "quadrupole_coupling_size_MHz": 0.506, "highest_NQR_line_MHz": 0.108}, "Cs2": {"Vzz_1e21_V_per_m2": 2.69, "asymmetry": 0.54, "isotope": "133Cs", "quadrupole_coupling_size_MHz": 0.223, "highest_NQR_line_MHz": 0.046}, "O": {"Vzz_1e21_V_per_m2": 15.5, "asymmetry": 0.02, "Vzz_axis": "towards a neighbouring H", "isotope": "17O", "quadrupole_coupling_size_MHz": 9.57, "highest_NQR_line_MHz": 2.87}, "H": {"Vzz_1e21_V_per_m2": 4.89, "asymmetry": 0.02, "isotope": "2H", "quadrupole_coupling_size_MHz": 0.338, "highest_NQR_line_MHz": 0.255}, "F": {"Vzz_1e21_V_per_m2": 0.51, "asymmetry": 0.22}}}, "structure": {"cell": {"a": 6.242, "b": 4.409, "c": 8.566, "beta": 97.91}, "sites": [["Cs", "2e", 0.2321, 0.25, 0.4075], ["Cs", "2e", 0.2272, 0.25, 0.8974], ["O", "2e", 0.763, 0.25, 0.8478], ["H", "2e", 0.6227, 0.25, 0.7856], ["F", "2e", 0.7295, 0.25, 0.3556]], "relaxed_in": "r²SCAN", "starting_structure": "a calculated one from the Open Quantum Materials Database"}, "ground_state": {"method": "r²SCAN", "program": "dft", "energy_above_hull_meV_per_atom": 35, "magnetic_order": "none"}, "notes_on_the_results": {"notes": ["By Löwdin's projections, O's p orbital along the axis of Vzz holds 1.41 electrons, and the two across it 1.80 each on average. These counts move charge from anions to cations, so they compare only between sites with like neighbours, and to about 0.03 electron. In our tests such counts followed large changes of a gradient, but not always those of about 10%."]}, "run_times": {"this_property": ["r²SCAN single point with electric field gradients (10 atoms, 168 k-points): 19 s on 4 vCPUs (Intel Xeon).", "r²SCAN single point (10 atoms, 168 k-points): 21 s on 4 vCPUs (Intel Xeon).", "Together these used 2.7 vCPU-minutes."]}}